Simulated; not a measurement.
{"formula": "RuSb2", "space_group": "Pnnm", "property": "point defect", "of": {"defect": "Ge on Sb's site"}, "method": {"name": "HSE06 supercell at one k-point, with the atoms held where r²SCAN left them after a search in PBEsol, and corrected for its size", "program": "VASP 6.6.1, with our DFT code for the band gap and the permittivities, and pydefect 0.10.1 for the correction", "known_error": "Only two deep acceptors' levels were checked, which were 0.06 and 0.13 eV deeper than measured."}, "notes": ["Charges from +1 to −1 were calculated, in a supercell of 48 atoms whose images lie 11.1 Å apart. There, at one mean-value k-point, away from Γ, VASP relaxed nine defect structures with PBEsol, and then, with r²SCAN, the best at each charge that the defect held. A relaxation stops, often at its first step in the second functional, once it is predicted to gain under 4 meV more in the first or 8 meV in the second, and that gain is counted. One that runs out of steps may have up to 50 meV left. The size correction (after Kumagai and Oba) uses a static permittivity of 31 to 36 by axis.", "Only the nearest neighbours are listed, so longer bonds may be left out."], "caution": "The crystal's structure or ground state is in some doubt; see the notes after the results.", "structure": {"cell": {"a": 5.979, "b": 6.714, "c": 3.214}, "sites": [["Ru", "2a", 0, 0, 0], ["Sb", "4g", 0.1825, 0.3588, 0]], "relaxed_in": "r²SCAN", "starting_structure": "a measured one from the Crystallography Open Database"}, "values": {"host_band_gap_eV": 0.49, "stable_charges": [1, -1], "further_charges_may_be_stable": true, "transition_levels": [{"charges": "+1/-1", "above_valence_band_eV": 0.15, "below_conduction_band_eV": 0.34}]}, "ground_state": {"method": "r²SCAN", "program": "our DFT code", "energy_above_hull_meV_per_atom": 0, "magnetic_order": "none"}, "notes_on_the_results": {"notes": ["VASP then ran HSE06 on three of the defect's structures and on the perfect cell, with the atoms held. Those are the states that were stable in r²SCAN or might become so, and the hybrid hasn't tested any other charge. The valence-band top is the perfect cell's highest level, moved by r²SCAN's step from its k-point to the true top, and the gap of 0.5 eV is HSE06's by our DFT code. These values leave out spin–orbit coupling, which widens the ground state's gap by 0.03 eV.", "As the Fermi level rises through the gap, the defect's charge goes from +1 to −1. (+1/−1) lies 0.15 eV above the valence-band top and 0.34 eV below the conduction-band bottom. It takes more than one electron at once, but there the charge 0 lies 0.10 eV higher, so near that a negative U isn't shown.", "Counting from the valence-band top, the study from r²SCAN's energies, in the same gap, has (+1/−1) at 0.16 eV.", "At a charge of −1, it has 3 Ru at 2.57 to 2.61 Å and 3 Sb at 2.80 to 3.17 Å, where Sb had 3 Ru at 2.66 Å and 3 Sb at 2.89 to 3.21 Å. At a charge of +1, it has 3 Ru at 2.49 Å and 2 Sb at 3.21 Å, where Sb had 3 Ru at 2.66 Å and 3 Sb at 2.89 to 3.21 Å (of which 1 Sb is now 3.76 Å away), and lies 0.5 Å off the site.", "The remaining notes are on the crystal's structure and ground state.", "In r²SCAN, a gap as narrow as this crystal's is often half the real one, or less."]}, "run_times": {"this_property": ["Our DFT code, r²SCAN single point (6 atoms, 72 k-points): 6 s on 4 vCPUs (AMD EPYC).", "Our DFT code, HSE06 single point with band energies, 3 runs (6 atoms, 108 k-points): from 66 s (bands at 7 k-points) to 93 s (bands at 9 k-points) on 16 vCPUs (AMD EPYC), summing to 4.0 min.", "Our DFT code, r²SCAN single point with band energies (6 atoms, 225 k-points, bands at 4 k-points): 10 s on 4 vCPUs (AMD EPYC).", "Our DFT code, r²SCAN DFPT Γ-point phonons, permittivity and Born charges with their ground state (6 atoms, 300 k-points, further k-points of its own for the field's response): 67 s on 16 vCPUs (AMD EPYC).", "pydefect, finite-size charge corrections, 10 runs: 2 to 3 s each on 4 vCPUs (AMD EPYC), summing to 24 s.", "Its runs, timed or not, include those on the perfect crystal, and the semilocal search for the defect's structures."]}}